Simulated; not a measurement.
{"formula": "Li2HfI6", "space_group": "R-3", "property": "spin–orbit splittings at the band edges", "method": {"name": "r²SCAN with spin–orbit coupling", "program": "dft", "known_error": "In our tests on 11 semiconductors with no atom heavier than tellurium, r²SCAN's split-off energies were typically 5% under the measured ones (in Carrier and Wei, arXiv:cond-mat/0403409), while its gaps are usually too narrow, and its spin splittings have had only one test against measurement (Sakano et al., arXiv:1205.3005)."}, "notes": ["The bands, and so the gap, were made self-consistent with spin–orbit coupling, with no atom moved.", "The crystal has an inversion, which with time reversal keeps every level twofold, so no band's spins are split.", "Coordinates of k are in the reciprocal axes of the conventional cell.", "The remaining notes are on the crystal's structure and ground state.", "The gap of a halide in r²SCAN+rVV10 is typically 25 to 35% too narrow, by our tests.", "With spin–orbit coupling a gap in r²SCAN+rVV10 is usually too narrow, so it needn't be nearer the real one than the gap without."], "values": {"r²SCAN_gap_without_the_coupling_eV": 2.44, "r²SCAN_gap_with_the_coupling_eV": 2.06, "valence_top_at": "Γ", "conduction_bottom_at": "zone-boundary point k = (0.5, 0, 0.5)", "valence_spin_splitting_meV": 0, "valence_spin_splitting_coefficient_α_eV_Å": 0, "conduction_spin_splitting_meV": 0, "conduction_spin_splitting_coefficient_α_eV_Å": 0}, "structure": {"cell": {"a": 7.196, "c": 20.359}, "sites": [["Li", "6c", 0, 0, 0.3327], ["Hf", "3a", 0, 0, 0], ["I", "18f", 0.0019, 0.3223, 0.0818]], "relaxed_in": "r²SCAN+rVV10", "starting_structure": "a calculated one, made by putting other elements into a structure from the Materials Project or the Crystallography Open Database and relaxing it with the learned potential PET-OMat"}, "ground_state": {"method": "r²SCAN+rVV10", "program": "dft", "energy_above_hull_meV_per_atom": 0, "magnetic_order": "none"}, "notes_on_the_results": {"notes": ["Without the coupling, the valence edge at Γ has three levels within 64 meV. With it, the second pair of levels there lies 46 meV lower than the first, and the third 588 meV lower. The closest fit to one threefold level has a split-off energy of 562 meV. That doesn't count as a value, since without the coupling another level lies 402 meV lower, and the coupling here may be strong enough to mingle the two.", "Without the coupling, the conduction edge isn't a threefold level that lies clear of the other bands, so it gets no split-off energy."]}, "run_times": {"this_property": ["r²SCAN single point, 2 runs (9 atoms): 10 s (50 k-points) and 21 s (162 k-points) on 4 vCPUs (Intel Xeon).", "r²SCAN single point with band energies, 2 runs (9 atoms, 50 k-points): 18 s (bands at 26 k-points) and 19 s (bands at 37 k-points) on 4 vCPUs (Intel Xeon).", "r²SCAN+SOC single point with band energies (9 atoms, 50 k-points, with a search for the band edges over many further k-points): 14 s on 16 vCPUs (Intel Xeon).", "Together these used 8.3 vCPU-minutes."]}}